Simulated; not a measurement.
{"formula": "CaMn8S16", "space_group": "P-3m1", "property": "relaxed structure and formation energy", "method": {"name": "r²SCAN+rVV10", "program": "dft", "known_error": "On layered crystals in our tests, it missed measured formation enthalpies by 0.08 eV per atom and volumes by 1.9% on average. Its competing phases and elements may have used any of our builds. Put on one zero, their energies agreed within 0.13 meV per atom in nine of ten, but about one magnetic run in fifty ended in another state."}, "notes": ["A learned potential took the relaxation's first steps, and DFT finished it. No distortion of lower symmetry was looked for, except any that an order of spins or orbitals brings, so the crystal may be unstable against one.", "The hull is built from a list of measured and predicted phases of these elements, in the same method. Most of those were relaxed by a learned potential and then loosely by DFT, which in a few left the potential's cell as it was.", "In our tests the cohesive energies of 22 transition metals missed by 0.4 eV per atom on average, and a compound carries its elements' errors in proportion.", "The states at the Fermi level are averaged over about 0.1 eV.", "A label such as Mn1 counts that element's sites, in the structure's order.", "Our list of phases has no other structure of this formula, so none was compared.", "Without a U, r²SCAN+rVV10 can turn an insulating sulfide or selenide with moments into a metal, as r²SCAN did GaV₄S₈ in our tests, though most such metals had no gap in HSE06 either.", "r²SCAN+rVV10 can give a metal moments that are too large, or that the real one lacks, and can choose the wrong order."], "caution": "Some of these results are doubtful; see the notes after them.", "structure": {"cell": {"a": 6.796, "c": 12.05}, "sites": [["Ca", "1a", 0, 0, 0], ["Mn", "2c", 0, 0, 0.2785], ["Mn", "6i", 0.4977, 0.5023, 0.2754], ["S", "2d", "1/3", "2/3", 0.1643], ["S", "2d", "1/3", "2/3", 0.6183], ["S", "6i", 0.1669, 0.8331, 0.3846], ["S", "6i", 0.167, 0.833, 0.8353]], "relaxed_in": "r²SCAN+rVV10", "before_relaxation": {"source": "a guess, made by putting other elements into another crystal's structure, and relaxing or resizing it with learned potentials", "space_group": "P-3m1", "cell": {"a": 6.801, "c": 13.023}, "sites": [["Ca", "1a", 0, 0, 0], ["Mn", "2c", 0, 0, 0.2667], ["Mn", "6i", 0.4976, 0.5024, 0.2639], ["S", "2d", "1/3", "2/3", 0.1616], ["S", "2d", "1/3", "2/3", 0.6377], ["S", "6i", 0.1655, 0.8345, 0.3653], ["S", "6i", 0.1651, 0.8349, 0.8397]]}}, "values": {"formation_energy_eV_per_atom": -0.925, "energy_above_hull_meV_per_atom": 34, "cohesive_energy_eV_per_atom": 4.09, "band_gap_eV": 0.0, "states_at_fermi_level_per_eV_per_atom": 0.26, "unenhanced_sommerfeld_coefficient_mJ_per_K2_per_mol_of_atoms": 0.62, "density_g_per_cm3": 3.42, "volume_Å3_per_atom": 19.28, "magnetic_order": "ferromagnetic", "kind_of_order_is_decided_in_this_method": false, "net_moment_μB_per_formula_unit": 26.0, "dimensions_of_bonding": 2, "is_polar": false, "nearest_neighbours_Å": {"Mn–S": 2.34, "Ca–S": 2.79}, "neighbours": {"Ca": "6 S at 2.79 Å", "Mn1 and Mn2": "6 S at 2.34 to 2.40 Å [MnS₆ octahedron, angles 87 to 93°]", "S1, S2 and S3": "3 Mn at 2.34 to 2.37 Å", "S4": "3 Mn (2 at 2.38 and 1 at 2.40 Å) and 1 Ca at 2.79 Å"}, "shortest_distances_of_other_pairs_Å": {"Mn–Mn": 3.35, "Ca–Mn": 3.36}, "lowest_mixture_of_other_formulas": [{"formula": "MnS2", "space_group": "P-3m1", "share_of_atoms": 0.84, "formation_energy_eV_per_atom": -0.8, "structure_is_by_analogy": true}, {"formula": "CaS", "space_group": "Fm-3m", "share_of_atoms": 0.08, "formation_energy_eV_per_atom": -2.485, "structure_is_from": "the Materials Project"}, {"formula": "MnS", "space_group": "F-43m", "share_of_atoms": 0.08, "formation_energy_eV_per_atom": -1.103, "structure_is_from": "the Materials Project"}], "energy_above_that_mixture_meV_per_atom": 34}, "notes_on_the_results": {"notes": ["Through its 6 S, Ca shares faces with 2 Mn, and corners with 12 Mn. Through its 6 S, Mn1 shares a face with 1 Ca, and edges with 6 Mn. Through its 6 S, Mn2 shares edges with 6 Mn, and corners with 2 Ca.", "The strongest bonds, judged by their lengths, form layers, and the shortest contact between those is S–S at 3.41 Å.", "The formation energy is relative to fcc Ca, antiferromagnetic δ-Mn (lower in r²SCAN+rVV10 than its usual form) and orthorhombic S₈.", "The MnS in the mixture lies 13 meV per atom below its usual form, which is in space group Fm-3m (COD 9008675).", "The magnetic order is undecided, since the lowest states are too close to rank with confidence."]}, "run_times": {"relaxation_and_ground_state": ["The learned potential PET-OMat, first guess at the structure, which DFT may not use (25 atoms): 19 s on 4 vCPUs (AMD EPYC).", "r²SCAN+rVV10 single point, 38 runs (spin-polarised): from 10 s (25 atoms, 36 k-points) to 65 s (25 atoms, 144 k-points, light settings) on 16 vCPUs (AMD EPYC), summing to 23 min.", "r²SCAN+rVV10 relaxation, 9 runs (spin-polarised): from 25 s (25 atoms, 108 k-points, 2 steps) to 3.8 min (25 atoms, 256 k-points, 6 steps) on 16 vCPUs (AMD EPYC), summing to 13 min.", "r²SCAN+rVV10 single point with band energies, 2 runs (25 atoms, 256 k-points, spin-polarised): 33 s (bands at 13 k-points) and 68 s (bands at 69 k-points) on 16 vCPUs (AMD EPYC).", "Together these used 10 vCPU-hours."]}}